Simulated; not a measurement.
{"series": "Ru(tmm)(CO)2* → Ru(CO)2* + tmm* (tmm is trimethylenemethane, C4H6), on the clean faces of conductors", "what_changes": "the face", "about": "These values are gathered from the members' own records, and the series may have further members that aren't given here. A pair of members is compared in the methods that have both. The methods disagree on it if two put it in opposite orders, each by more than any stated margin, and it's otherwise too close to tell if one is within that margin. Signs are counted likewise. A percentage is null where the mean size is within the margin. Agreement between methods doesn't show that they're right.", "quantities": [{"quantity": "the reaction's energy, in eV", "methods_and_checks": ["Plane-wave PAW DFT. rev-vdW-DF2 made the structures and vibrations, from starts that learned potentials proposed, and r²SCAN+rVV10, optB88-vdW and RPBE are single points on those structures. optB88-vdW is close kin to rev-vdW-DF2, so their agreement shows little, and RPBE has no dispersion, so it binds large fragments too weakly. A star marks what is adsorbed. Each fragment is alone in its cell on a clean face, where a film that grows is crowded and rough. Energies are electronic, with no zero-point energy unless they say so. Against 9 binding energies of H, O and small molecules on Ru, Rh and Ir, derived from measurements, the mean absolute error was 0.33 eV (29% of the mean size) in rev-vdW-DF2, 0.49 (43%) in r²SCAN+rVV10, 0.33 (29%) in optB88-vdW and 0.29 (25%) in RPBE. In rev-vdW-DF2, all of them were too strong. RPBE's error is mostly that of NH₃ and two alkanes, which it binds too weakly or not at all. In rev-vdW-DF2, 7 differences between them of over 0.2 eV (0.61 on average) were 25% off, and 100% had the right sign. So rev-vdW-DF2 missed our pass mark (0.2 eV and 25%, with differences under 50% off and 85% right in sign). Trends between faces are barely tested. No measured case had a halogen, a precursor or a large ligand, or was on Mo or a compound. In all 26 whole reactions that were checked against tabulated enthalpies (of metal halides, carbonyls and RuO₄), all four methods put the way from the gaseous precursor to the film too far uphill, by a mean 1.6 to 1.9 eV a molecule (47% to 57% of the mean size). Their spread doesn't show this error, and how it's shared among the steps is unknown."], "members": [{"member": "CsCl-type RuSi(110)", "rev-vdW-DF2": 0.18, "r²SCAN+rVV10": 0.14, "optB88-vdW": 0.11, "RPBE": 0.11}, {"member": "Ru(0001)", "note": "Ru(CO)2* has a ligand that touches its Ru only by another atom than the usual C, which is 2.55 Å away.", "rev-vdW-DF2": -0.47, "r²SCAN+rVV10": -0.56, "optB88-vdW": -0.37, "RPBE": -0.1}, {"member": "Ru(10-11)", "rev-vdW-DF2": -0.46, "r²SCAN+rVV10": -0.57, "optB88-vdW": -0.34, "RPBE": -0.35}, {"member": "Ru(10-15)", "rev-vdW-DF2": -0.14, "r²SCAN+rVV10": -0.05, "optB88-vdW": -0.16, "RPBE": -0.44}, {"member": "RuAl(100)", "note": "Ru(tmm)(CO)2* is 0.11 eV higher in rev-vdW-DF2 in the lowest pose found with no bond past the usual limit.", "rev-vdW-DF2": -0.29, "r²SCAN+rVV10": -0.16, "optB88-vdW": -0.34, "RPBE": -0.54}, {"member": "RuAl(110)", "rev-vdW-DF2": 0.03, "r²SCAN+rVV10": 0.11, "optB88-vdW": -0.01, "RPBE": -0.05}], "agreement": {"margin": 0.05, "all methods but RPBE": {"on_each_member's_sign": {"agree": 4, "disagree": 0, "too_close_to_tell": 2}, "on_each_pair's_order": {"agree": 11, "disagree": 0, "too_close_to_tell": 4}}, "all methods": {"on_each_member's_sign": {"agree": 4, "disagree": 0, "too_close_to_tell": 2}, "on_each_pair's_order": {"agree": 8, "disagree": 4, "too_close_to_tell": 3}}, "r²SCAN+rVV10 against rev-vdW-DF2": {"on_each_member's_sign": {"agree": 4, "disagree": 0, "too_close_to_tell": 2}, "on_each_pair's_order": {"agree": 13, "disagree": 0, "too_close_to_tell": 2}, "mean_difference": 0.01, "mean_absolute_difference_as_percent_of_the_mean_size": 34.4, "mean_absolute_difference_in_changes_between_members_as_percent_of_their_mean_size": 38.2}, "optB88-vdW against rev-vdW-DF2": {"on_each_member's_sign": {"agree": 5, "disagree": 0, "too_close_to_tell": 1}, "on_each_pair's_order": {"agree": 12, "disagree": 0, "too_close_to_tell": 3}, "mean_difference": 0.00667, "mean_absolute_difference_as_percent_of_the_mean_size": 25.5, "mean_absolute_difference_in_changes_between_members_as_percent_of_their_mean_size": 29.2}, "RPBE against rev-vdW-DF2": {"on_each_member's_sign": {"agree": 5, "disagree": 0, "too_close_to_tell": 1}, "on_each_pair's_order": {"agree": 9, "disagree": 4, "too_close_to_tell": 2}, "mean_difference": -0.0367, "mean_absolute_difference_as_percent_of_the_mean_size": 75.2, "mean_absolute_difference_in_changes_between_members_as_percent_of_their_mean_size": 91.2}}}, {"quantity": "the barrier, as the rise from the reactants to the highest of them, the top and the products, in eV", "methods_and_checks": ["Plane-wave PAW DFT. rev-vdW-DF2 made the structures and vibrations, from starts that learned potentials proposed, and r²SCAN+rVV10, optB88-vdW and RPBE are single points on those structures. optB88-vdW is close kin to rev-vdW-DF2, so their agreement shows little, and RPBE has no dispersion, so it binds large fragments too weakly. A star marks what is adsorbed. Each fragment is alone in its cell on a clean face, where a film that grows is crowded and rough. Energies are electronic, with no zero-point energy unless they say so. Against 15 barriers of small molecules on Ru, Rh, Ir and NiAl, derived from measurements (three are those of functionals that match molecular beams, one of them RPBE), the mean absolute error was 0.41 eV (46% of the mean size) in rev-vdW-DF2, 0.50 (55%) in r²SCAN+rVV10, 0.35 (39%) in optB88-vdW and 0.16 (18%) in RPBE. On average rev-vdW-DF2 put the 7 from the gas 0.56 eV (77%) too low, the 5 splittings on the surface 0.29 eV (31%) too low and the 3 recombinations 0.28 eV (22%) too high. In rev-vdW-DF2, 29 differences between them of over 0.2 eV (0.87 on average) were 58% off, and 86% had the right sign. So rev-vdW-DF2 missed our pass mark (0.2 eV and 25%, with differences under 50% off and 85% right in sign). RPBE met it. Trends between faces are barely tested. No measured case had a halogen, a precursor or a large ligand, or was on Mo or a silicide. In all 26 whole reactions that were checked against tabulated enthalpies (of metal halides, carbonyls and RuO₄), all four methods put the way from the gaseous precursor to the film too far uphill, by a mean 1.6 to 1.9 eV a molecule (47% to 57% of the mean size). Their spread doesn't show this error, and how it's shared among the steps is unknown."], "members": [{"member": "CsCl-type RuSi(110)", "rev-vdW-DF2": 1.29, "r²SCAN+rVV10": 1.37, "optB88-vdW": 1.14, "RPBE": 1.15}, {"member": "Ru(0001)", "note": "Ru(CO)2* has a ligand that touches its Ru only by another atom than the usual C, which is 2.55 Å away. On a rigid slab the saddle has no imaginary mode, so its lowest one is left out of the rates.", "rev-vdW-DF2": 0.55, "r²SCAN+rVV10": 0.51, "optB88-vdW": 0.65, "RPBE": 0.9}, {"member": "Ru(10-11)", "r²SCAN+rVV10": 0.83, "optB88-vdW": 0.68, "RPBE": 0.41}, {"member": "Ru(10-15)", "note": "The saddle's mode hardly changes the reacting Ru–C distance, so it's mainly another motion, such as a turn, a slide or an approach to the slab.", "rev-vdW-DF2": 0.28, "r²SCAN+rVV10": 0.3, "optB88-vdW": 0.26, "RPBE": 0.27}, {"member": "RuAl(100)", "note": "The Ru–C distance is already 2.67 Å in the minimum before this saddle, as such a bond is stretched in the reactant too. Ru(tmm)(CO)2* is 0.11 eV higher in rev-vdW-DF2 in the lowest pose found with no bond past the usual limit.", "rev-vdW-DF2": 0.33, "r²SCAN+rVV10": 0.34, "optB88-vdW": 0.32, "RPBE": 0.28}, {"member": "RuAl(110)", "rev-vdW-DF2": 0.56, "r²SCAN+rVV10": 0.72, "optB88-vdW": 0.46, "RPBE": 0.42}]}]}